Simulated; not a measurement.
{"formula": "CuSbS3", "space_group": "R-3", "property": "effective masses", "method": {"name": "r²SCAN+rVV10 without spin–orbit coupling or phonons, as the bare bands' conductivity masses, averaged over each edge's carriers at 300 K", "program": "The DFT code and BoltzTraP2 26.3.1"}, "notes": ["A carrier's mass is the harmonic mean over directions.", "The distance to the next band is the least at one k-point, among the states within 0.1 eV of the edge.", "Spin–orbit coupling splits a degenerate valence top, and can make the holes' density-of-states mass lighter.", "Coordinates of k are in the reciprocal axes of the conventional cell.", "The remaining notes are on the crystal's structure and ground state.", "r²SCAN+rVV10 puts Cu's and Ag's filled d levels too high, so such a compound's gap is typically 0.6 to 1.1 eV too narrow, and can close."], "caution": "Some of these results are doubtful; see the notes after them.", "structure": {"cell": {"a": 6.282, "c": 18.16}, "sites": [["Cu", "6c", 0, 0, 0.0752], ["Sb", "6c", 0, 0, 0.3345], ["S", "18f", 0.0033, 0.3522, 0.9168]], "relaxed_in": "r²SCAN+rVV10", "starting_structure": "a calculated one from the Alexandria database"}, "values": {"electron_mass_mₑ": 0.14, "electron_masses_by_direction_mₑ": {"in the ab plane": 0.11, "along c": 0.33}, "electron_density_of_states_mass_mₑ": 0.14, "effective_density_of_conduction_states_at_300_K_per_cm3": 1.4e+18, "conduction_bottom_at": "Γ", "distance_to_the_next_conduction_band_eV": 0.52, "hole_mass_mₑ": 0.79, "hole_masses_by_direction_mₑ": {"in the ab plane": 0.53, "along c": 25}, "hole_density_of_states_mass_mₑ": 3.4, "effective_density_of_valence_states_at_300_K_per_cm3": 1.6e+20, "valence_top_at": "zone-boundary point k = (0, 0, 1.5)", "distance_to_the_next_valence_band_eV": 0.0}, "ground_state": {"method": "r²SCAN+rVV10", "program": "dft", "energy_above_hull_meV_per_atom": 38, "magnetic_order": "none"}, "notes_on_the_results": {"notes": ["Two bands meet at the valence top.", "The gap of these bands, 0.29 eV, is well under HSE06's with spin–orbit coupling, 0.86, so a light band's mass is probably too light."], "on_the_method": {"known_error": "These bands' gap is far from HSE06's, which our tests don't cover, and a light band's mass can then be off by a factor of two or more."}}, "run_times": {"this_property": ["r²SCAN+rVV10 single point with band energies, 6 runs (10 atoms, 100 k-points): from 7 s (bands at 56 k-points) to 14 s (bands at 320 k-points) on 16 vCPUs (AMD EPYC), summing to 63 s.", "r²SCAN+rVV10 single point with band energies (10 atoms, 100 k-points, bands at 1 k-point): 7 s on 4 vCPUs (AMD EPYC).", "BoltzTraP2, band interpolation and Boltzmann transport (10 atoms, 5 bands, 596 irreducible k-points): 47 s on 4 vCPUs (AMD EPYC).", "Together these used 20 vCPU-minutes."]}}